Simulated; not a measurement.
{"series": "A free film of Hf0.5Zr0.5O2 with faces that come from the fluorite cube's {110}, 8 layers of cations thick, at -3% biaxial strain, bare", "what_changes": "the phase and its face", "about": "These values are gathered from the members' own records, and the series may have further members that aren't given here. A pair of members is compared in the methods that have both. The methods disagree on it if two put it in opposite orders, each by more than any stated margin, and it's otherwise too close to tell if one is within that margin. Signs are counted likewise. A percentage is null where the mean size is within the margin. Agreement between methods doesn't show that they're right.", "quantities": [{"quantity": "the mean surface energy of its two faces, in J/m²", "methods_and_checks": ["Single points, in VASP unless another code is named, on r²SCAN+rVV10 structures that the learned potential PET-MAD searched, at 0 K with static nuclei. One-shot HSE06 is HSE06's energy and levels on r²SCAN+rVV10's orbitals, without self-consistency. r²SCAN+rVV10's bare surface energies, as means over Wulff shapes, against 17 measured on oxides, nearly all by calorimetry on powders: 28% off on average (our mark is 25%), and 7 are too large in size; the changes between them are 79% off (mark 50%), and 37 of 49 go the right way. This missed our marks. The measurements disagree too: monoclinic ZrO2 has 3.45 J/m² by its heat of solution (Radha et al., 2009), and 1.93 by that of adsorbing water (Drazin and Castro, 2015). r²SCAN+rVV10's shifts of the outer atoms, against 18 from diffraction on TiO2, Al2O3, MgO and ZnO: 64% off on average (our mark is 40%), and 12 are too large in size; 16 of 18 have the right sign. This missed our marks. A search with twice the effort, from another seed, found a lower form, by over 0.02 J/m², in 0 of 40 bare films that keep their phase. The largest gain was 0.00 J/m², or 0% of their mean surface energy. The records give the forms so found, but a film with no such start may have missed as much."], "members": [{"member": "monoclinic (P2₁/c), (-101)", "r²SCAN+rVV10": 1.7, "r²SCAN": 1.459, "PBEsol": 1.379, "LDA": 1.631, "one-shot HSE06": 1.33, "HSE06": 1.326}, {"member": "monoclinic (P2₁/c), (011)", "r²SCAN+rVV10": 1.874, "r²SCAN": 1.627, "PBEsol": 1.535, "LDA": 1.811, "one-shot HSE06": 1.517, "HSE06": 1.515, "PBEsol in Quantum ESPRESSO": 1.551}, {"member": "monoclinic (P2₁/c), (110)", "r²SCAN+rVV10": 1.989, "r²SCAN": 1.74, "PBEsol": 1.6, "LDA": 1.793, "one-shot HSE06": 1.588, "HSE06": 1.582}, {"member": "polar orthorhombic (Pca2₁), (011)", "note": "A film that we count as having left this phase is 0.79 J/m² lower in r²SCAN+rVV10. Its faces have over 11 μC/cm² of uncancelled charge. Any faces with which it leaves its phase are passed over, so its faces needn't be those that it has at other thicknesses."}, {"member": "polar orthorhombic (Pca2₁), (101)", "note": "A film that we count as having left this phase is 0.17 J/m² lower in r²SCAN+rVV10. Its faces have over 11 μC/cm² of uncancelled charge. Any faces with which it leaves its phase are passed over, so its faces needn't be those that it has at other thicknesses."}, {"member": "polar orthorhombic (Pca2₁), (110)", "note": "A film that we count as having left this phase is 0.04 J/m² lower in r²SCAN+rVV10. It lies on another cut of the crystal than the one that breaks the fewest bonds, on which it ended higher or left its phase. Like films may lie on either cut, and a difference between them can be mainly due to that.", "r²SCAN+rVV10": 2.041, "r²SCAN": 1.771, "PBEsol": 1.678, "LDA": 1.965, "one-shot HSE06": 1.653, "HSE06": 1.647}, {"member": "tetragonal (P4₂/nmc), (100)", "note": "It has left its phase, as it was cut."}, {"member": "tetragonal (P4₂/nmc), (112)", "note": "It has left its phase, as it was cut."}], "agreement": {"margin": 0.02, "all methods": {"on_each_member's_sign": {"agree": 4, "disagree": 0}, "on_each_pair's_order": {"agree": 5, "disagree": 0, "too_close_to_tell": 1}}, "r²SCAN against r²SCAN+rVV10": {"on_each_member's_sign": {"agree": 4, "disagree": 0}, "on_each_pair's_order": {"agree": 6, "disagree": 0}, "mean_difference": -0.252, "mean_absolute_difference_as_percent_of_the_mean_size": 13.2, "mean_absolute_difference_in_changes_between_members_as_percent_of_their_mean_size": 7.8}, "PBEsol against r²SCAN+rVV10": {"on_each_member's_sign": {"agree": 4, "disagree": 0}, "on_each_pair's_order": {"agree": 6, "disagree": 0}, "mean_difference": -0.353, "mean_absolute_difference_as_percent_of_the_mean_size": 18.6, "mean_absolute_difference_in_changes_between_members_as_percent_of_their_mean_size": 20.0}, "LDA against r²SCAN+rVV10": {"on_each_member's_sign": {"agree": 4, "disagree": 0}, "on_each_pair's_order": {"agree": 5, "disagree": 0, "too_close_to_tell": 1}, "mean_difference": -0.101, "mean_absolute_difference_as_percent_of_the_mean_size": 5.3, "mean_absolute_difference_in_changes_between_members_as_percent_of_their_mean_size": 35.7}, "one-shot HSE06 against r²SCAN+rVV10": {"on_each_member's_sign": {"agree": 4, "disagree": 0}, "on_each_pair's_order": {"agree": 6, "disagree": 0}, "mean_difference": -0.379, "mean_absolute_difference_as_percent_of_the_mean_size": 19.9, "mean_absolute_difference_in_changes_between_members_as_percent_of_their_mean_size": 13.2}, "HSE06 against r²SCAN+rVV10": {"on_each_member's_sign": {"agree": 4, "disagree": 0}, "on_each_pair's_order": {"agree": 6, "disagree": 0}, "mean_difference": -0.384, "mean_absolute_difference_as_percent_of_the_mean_size": 20.2, "mean_absolute_difference_in_changes_between_members_as_percent_of_their_mean_size": 14.4}}}, {"quantity": "the film's energy over the compound's usual crystal, in meV per cation", "methods_and_checks": ["Single points, in VASP unless another code is named, on r²SCAN+rVV10 structures that the learned potential PET-MAD searched, at 0 K with static nuclei. One-shot HSE06 is HSE06's energy and levels on r²SCAN+rVV10's orbitals, without self-consistency. r²SCAN+rVV10's bare surface energies, as means over Wulff shapes, against 17 measured on oxides, nearly all by calorimetry on powders: 28% off on average (our mark is 25%), and 7 are too large in size; the changes between them are 79% off (mark 50%), and 37 of 49 go the right way. This missed our marks. The measurements disagree too: monoclinic ZrO2 has 3.45 J/m² by its heat of solution (Radha et al., 2009), and 1.93 by that of adsorbing water (Drazin and Castro, 2015). r²SCAN+rVV10's shifts of the outer atoms, against 18 from diffraction on TiO2, Al2O3, MgO and ZnO: 64% off on average (our mark is 40%), and 12 are too large in size; 16 of 18 have the right sign. This missed our marks. A search with twice the effort, from another seed, found a lower form, by over 0.02 J/m², in 0 of 40 bare films that keep their phase. The largest gain was 0.00 J/m², or 0% of their mean surface energy. The records give the forms so found, but a film with no such start may have missed as much."], "members": [{"member": "monoclinic (P2₁/c), (-101)", "r²SCAN+rVV10": 505.3, "r²SCAN": 447.1, "PBEsol": 408.4, "LDA": 447.3, "one-shot HSE06": 401.2, "HSE06": 399.5}, {"member": "monoclinic (P2₁/c), (011)", "r²SCAN+rVV10": 583.4, "r²SCAN": 530.0, "PBEsol": 485.8, "LDA": 529.9, "one-shot HSE06": 494.8, "HSE06": 494.6}, {"member": "monoclinic (P2₁/c), (110)", "r²SCAN+rVV10": 626.5, "r²SCAN": 573.1, "PBEsol": 514.1, "LDA": 534.5, "one-shot HSE06": 524.2, "HSE06": 523.2}, {"member": "polar orthorhombic (Pca2₁), (011)", "note": "A film that we count as having left this phase is 0.79 J/m² lower in r²SCAN+rVV10. Its faces have over 11 μC/cm² of uncancelled charge. Any faces with which it leaves its phase are passed over, so its faces needn't be those that it has at other thicknesses.", "r²SCAN+rVV10": 765.0, "r²SCAN": 716.0, "PBEsol": 668.3, "LDA": 706.4, "one-shot HSE06": 679.0, "HSE06": 677.7}, {"member": "polar orthorhombic (Pca2₁), (101)", "note": "A film that we count as having left this phase is 0.17 J/m² lower in r²SCAN+rVV10. Its faces have over 11 μC/cm² of uncancelled charge. Any faces with which it leaves its phase are passed over, so its faces needn't be those that it has at other thicknesses.", "r²SCAN+rVV10": 730.3, "r²SCAN": 681.1, "PBEsol": 635.0, "LDA": 668.7, "one-shot HSE06": 643.8, "HSE06": 642.5}, {"member": "polar orthorhombic (Pca2₁), (110)", "note": "A film that we count as having left this phase is 0.04 J/m² lower in r²SCAN+rVV10. It lies on another cut of the crystal than the one that breaks the fewest bonds, on which it ended higher or left its phase. Like films may lie on either cut, and a difference between them can be mainly due to that.", "r²SCAN+rVV10": 678.7, "r²SCAN": 635.9, "PBEsol": 586.1, "LDA": 612.2, "one-shot HSE06": 602.9, "HSE06": 601.6}, {"member": "tetragonal (P4₂/nmc), (100)", "note": "It has left its phase, as it was cut.", "r²SCAN+rVV10": 574.6, "r²SCAN": 509.0, "PBEsol": 488.0, "LDA": 555.1, "one-shot HSE06": 472.7, "HSE06": 471.2}, {"member": "tetragonal (P4₂/nmc), (112)", "note": "It has left its phase, as it was cut.", "r²SCAN+rVV10": 644.1, "r²SCAN": 587.0, "PBEsol": 554.3, "LDA": 605.5, "one-shot HSE06": 553.4, "HSE06": 552.0}], "agreement": {"margin": 3.0, "all methods": {"on_each_member's_sign": {"agree": 8, "disagree": 0}, "on_each_pair's_order": {"agree": 26, "disagree": 2}}, "r²SCAN against r²SCAN+rVV10": {"on_each_member's_sign": {"agree": 8, "disagree": 0}, "on_each_pair's_order": {"agree": 28, "disagree": 0}, "mean_difference": -53.6, "mean_absolute_difference_as_percent_of_the_mean_size": 8.4, "mean_absolute_difference_in_changes_between_members_as_percent_of_their_mean_size": 7.9}, "PBEsol against r²SCAN+rVV10": {"on_each_member's_sign": {"agree": 8, "disagree": 0}, "on_each_pair's_order": {"agree": 27, "disagree": 0, "too_close_to_tell": 1}, "mean_difference": -96.0, "mean_absolute_difference_as_percent_of_the_mean_size": 15.0, "mean_absolute_difference_in_changes_between_members_as_percent_of_their_mean_size": 8.1}, "LDA against r²SCAN+rVV10": {"on_each_member's_sign": {"agree": 8, "disagree": 0}, "on_each_pair's_order": {"agree": 26, "disagree": 2}, "mean_difference": -56.0, "mean_absolute_difference_as_percent_of_the_mean_size": 8.8, "mean_absolute_difference_in_changes_between_members_as_percent_of_their_mean_size": 23.2}, "one-shot HSE06 against r²SCAN+rVV10": {"on_each_member's_sign": {"agree": 8, "disagree": 0}, "on_each_pair's_order": {"agree": 28, "disagree": 0}, "mean_difference": -92.0, "mean_absolute_difference_as_percent_of_the_mean_size": 14.4, "mean_absolute_difference_in_changes_between_members_as_percent_of_their_mean_size": 11.3}, "HSE06 against r²SCAN+rVV10": {"on_each_member's_sign": {"agree": 8, "disagree": 0}, "on_each_pair's_order": {"agree": 28, "disagree": 0}, "mean_difference": -93.2, "mean_absolute_difference_as_percent_of_the_mean_size": 14.6, "mean_absolute_difference_in_changes_between_members_as_percent_of_their_mean_size": 11.4}}}, {"quantity": "the film's gap, in eV", "methods_and_checks": ["Single points, in VASP unless another code is named, on r²SCAN+rVV10 structures that the learned potential PET-MAD searched, at 0 K with static nuclei. One-shot HSE06 is HSE06's energy and levels on r²SCAN+rVV10's orbitals, without self-consistency. The crystals' ionisation energies in HSE06, one-shot or self-consistent, against 9 from photoemission on oxides and GaN: 7% off on average (our mark is 10%), and 3 are too large in size; the changes between them are 71% off (mark 50%), and 24 of 27 go the right way. This missed our marks. A search with twice the effort, from another seed, found a lower form, by over 0.02 J/m², in 0 of 40 bare films that keep their phase. The largest gain was 0.00 J/m², or 0% of their mean surface energy. The records give the forms so found, but a film with no such start may have missed as much. One-shot gaps are wider than self-consistent ones by 10% in TiO2, 32% in CeO2, and within 5% of them in our other compounds that had both."], "members": [{"member": "monoclinic (P2₁/c), (-101)", "r²SCAN+rVV10": 4.18, "one-shot HSE06": 5.42, "HSE06": 5.33}, {"member": "monoclinic (P2₁/c), (011)", "r²SCAN+rVV10": 4.33, "one-shot HSE06": 5.55, "HSE06": 5.45}, {"member": "monoclinic (P2₁/c), (110)", "r²SCAN+rVV10": 4.01, "one-shot HSE06": 5.13, "HSE06": 5.02}, {"member": "polar orthorhombic (Pca2₁), (011)", "note": "A film that we count as having left this phase is 0.79 J/m² lower in r²SCAN+rVV10. Its faces have over 11 μC/cm² of uncancelled charge. Any faces with which it leaves its phase are passed over, so its faces needn't be those that it has at other thicknesses.", "r²SCAN+rVV10": 1.84, "one-shot HSE06": 3.05, "HSE06": 2.76}, {"member": "polar orthorhombic (Pca2₁), (101)", "note": "A film that we count as having left this phase is 0.17 J/m² lower in r²SCAN+rVV10. Its faces have over 11 μC/cm² of uncancelled charge. Any faces with which it leaves its phase are passed over, so its faces needn't be those that it has at other thicknesses.", "r²SCAN+rVV10": 2.62, "one-shot HSE06": 3.82, "HSE06": 3.54}, {"member": "polar orthorhombic (Pca2₁), (110)", "note": "A film that we count as having left this phase is 0.04 J/m² lower in r²SCAN+rVV10. It lies on another cut of the crystal than the one that breaks the fewest bonds, on which it ended higher or left its phase. Like films may lie on either cut, and a difference between them can be mainly due to that.", "r²SCAN+rVV10": 3.7, "one-shot HSE06": 4.96, "HSE06": 4.83}, {"member": "tetragonal (P4₂/nmc), (100)", "note": "It has left its phase, as it was cut.", "r²SCAN+rVV10": 3.7, "one-shot HSE06": 4.95, "HSE06": 4.84}, {"member": "tetragonal (P4₂/nmc), (112)", "note": "It has left its phase, as it was cut.", "r²SCAN+rVV10": 3.42, "one-shot HSE06": 4.65, "HSE06": 4.54}], "agreement": {"margin": 0.05, "all methods": {"on_each_member's_sign": {"agree": 8, "disagree": 0}, "on_each_pair's_order": {"agree": 27, "disagree": 0, "too_close_to_tell": 1}}, "one-shot HSE06 against r²SCAN+rVV10": {"on_each_member's_sign": {"agree": 8, "disagree": 0}, "on_each_pair's_order": {"agree": 27, "disagree": 0, "too_close_to_tell": 1}, "mean_difference": 1.22, "mean_absolute_difference_as_percent_of_the_mean_size": 35.0, "mean_absolute_difference_in_changes_between_members_as_percent_of_their_mean_size": 4.9}, "HSE06 against r²SCAN+rVV10": {"on_each_member's_sign": {"agree": 8, "disagree": 0}, "on_each_pair's_order": {"agree": 27, "disagree": 0, "too_close_to_tell": 1}, "mean_difference": 1.06, "mean_absolute_difference_as_percent_of_the_mean_size": 30.6, "mean_absolute_difference_in_changes_between_members_as_percent_of_their_mean_size": 11.4}}}, {"quantity": "the crystal's ionisation energy through the film's faces, as their mean, in eV", "methods_and_checks": ["Single points, in VASP unless another code is named, on r²SCAN+rVV10 structures that the learned potential PET-MAD searched, at 0 K with static nuclei. One-shot HSE06 is HSE06's energy and levels on r²SCAN+rVV10's orbitals, without self-consistency. The crystals' ionisation energies in HSE06, one-shot or self-consistent, against 9 from photoemission on oxides and GaN: 7% off on average (our mark is 10%), and 3 are too large in size; the changes between them are 71% off (mark 50%), and 24 of 27 go the right way. This missed our marks. A search with twice the effort, from another seed, found a lower form, by over 0.02 J/m², in 0 of 40 bare films that keep their phase. The largest gain was 0.00 J/m², or 0% of their mean surface energy. The records give the forms so found, but a film with no such start may have missed as much. One-shot gaps are wider than self-consistent ones by 10% in TiO2, 32% in CeO2, and within 5% of them in our other compounds that had both."], "members": [{"member": "monoclinic (P2₁/c), (-101)", "r²SCAN+rVV10": 6.87, "one-shot HSE06": 7.6, "HSE06": 7.57}, {"member": "monoclinic (P2₁/c), (011)", "r²SCAN+rVV10": 7.57, "one-shot HSE06": 8.31, "HSE06": 8.3}, {"member": "monoclinic (P2₁/c), (110)", "r²SCAN+rVV10": 6.36, "one-shot HSE06": 7.1, "HSE06": 7.04}, {"member": "polar orthorhombic (Pca2₁), (011)", "note": "A film that we count as having left this phase is 0.79 J/m² lower in r²SCAN+rVV10. Its faces have over 11 μC/cm² of uncancelled charge. Any faces with which it leaves its phase are passed over, so its faces needn't be those that it has at other thicknesses."}, {"member": "polar orthorhombic (Pca2₁), (101)", "note": "A film that we count as having left this phase is 0.17 J/m² lower in r²SCAN+rVV10. Its faces have over 11 μC/cm² of uncancelled charge. Any faces with which it leaves its phase are passed over, so its faces needn't be those that it has at other thicknesses."}, {"member": "polar orthorhombic (Pca2₁), (110)", "note": "A film that we count as having left this phase is 0.04 J/m² lower in r²SCAN+rVV10. It lies on another cut of the crystal than the one that breaks the fewest bonds, on which it ended higher or left its phase. Like films may lie on either cut, and a difference between them can be mainly due to that.", "r²SCAN+rVV10": 6.47, "one-shot HSE06": 7.23, "HSE06": 7.16}, {"member": "tetragonal (P4₂/nmc), (100)", "note": "It has left its phase, as it was cut."}, {"member": "tetragonal (P4₂/nmc), (112)", "note": "It has left its phase, as it was cut."}], "agreement": {"margin": 0.05, "all methods": {"on_each_member's_sign": {"agree": 4, "disagree": 0}, "on_each_pair's_order": {"agree": 6, "disagree": 0}}, "one-shot HSE06 against r²SCAN+rVV10": {"on_each_member's_sign": {"agree": 4, "disagree": 0}, "on_each_pair's_order": {"agree": 6, "disagree": 0}, "mean_difference": 0.742, "mean_absolute_difference_as_percent_of_the_mean_size": 10.9, "mean_absolute_difference_in_changes_between_members_as_percent_of_their_mean_size": 2.2}, "HSE06 against r²SCAN+rVV10": {"on_each_member's_sign": {"agree": 4, "disagree": 0}, "on_each_pair's_order": {"agree": 6, "disagree": 0}, "mean_difference": 0.7, "mean_absolute_difference_as_percent_of_the_mean_size": 10.3, "mean_absolute_difference_in_changes_between_members_as_percent_of_their_mean_size": 4.0}}}, {"quantity": "the mean surface stress, in N/m", "methods_and_checks": ["Single points, in VASP unless another code is named, on r²SCAN+rVV10 structures that the learned potential PET-MAD searched, at 0 K with static nuclei. One-shot HSE06 is HSE06's energy and levels on r²SCAN+rVV10's orbitals, without self-consistency. It hasn't been checked against measurements. A search with twice the effort, from another seed, found a lower form, by over 0.02 J/m², in 0 of 40 bare films that keep their phase. The largest gain was 0.00 J/m², or 0% of their mean surface energy. The records give the forms so found, but a film with no such start may have missed as much."], "members": [{"member": "monoclinic (P2₁/c), (-101)", "r²SCAN+rVV10": 3.49}, {"member": "monoclinic (P2₁/c), (011)", "r²SCAN+rVV10": 3.68}, {"member": "monoclinic (P2₁/c), (110)", "r²SCAN+rVV10": -1.71}, {"member": "polar orthorhombic (Pca2₁), (011)", "note": "A film that we count as having left this phase is 0.79 J/m² lower in r²SCAN+rVV10. Its faces have over 11 μC/cm² of uncancelled charge. Any faces with which it leaves its phase are passed over, so its faces needn't be those that it has at other thicknesses."}, {"member": "polar orthorhombic (Pca2₁), (101)", "note": "A film that we count as having left this phase is 0.17 J/m² lower in r²SCAN+rVV10. Its faces have over 11 μC/cm² of uncancelled charge. Any faces with which it leaves its phase are passed over, so its faces needn't be those that it has at other thicknesses."}, {"member": "polar orthorhombic (Pca2₁), (110)", "note": "A film that we count as having left this phase is 0.04 J/m² lower in r²SCAN+rVV10. It lies on another cut of the crystal than the one that breaks the fewest bonds, on which it ended higher or left its phase. Like films may lie on either cut, and a difference between them can be mainly due to that.", "r²SCAN+rVV10": 4.71}, {"member": "tetragonal (P4₂/nmc), (100)", "note": "It has left its phase, as it was cut."}, {"member": "tetragonal (P4₂/nmc), (112)", "note": "It has left its phase, as it was cut."}]}, {"quantity": "the vacuum's level beside the polarisation's negative face, over that beside its positive one, in eV", "methods_and_checks": ["Single points, in VASP unless another code is named, on r²SCAN+rVV10 structures that the learned potential PET-MAD searched, at 0 K with static nuclei. One-shot HSE06 is HSE06's energy and levels on r²SCAN+rVV10's orbitals, without self-consistency. It hasn't been checked against measurements. A search with twice the effort, from another seed, found a lower form, by over 0.02 J/m², in 0 of 40 bare films that keep their phase. The largest gain was 0.00 J/m², or 0% of their mean surface energy. The records give the forms so found, but a film with no such start may have missed as much."], "members": [{"member": "polar orthorhombic (Pca2₁), (011)", "note": "A film that we count as having left this phase is 0.79 J/m² lower in r²SCAN+rVV10. Its faces have over 11 μC/cm² of uncancelled charge. Any faces with which it leaves its phase are passed over, so its faces needn't be those that it has at other thicknesses.", "r²SCAN+rVV10": 1.44, "r²SCAN": 1.43, "PBEsol": 1.2, "LDA": 1.22}, {"member": "polar orthorhombic (Pca2₁), (101)", "note": "A film that we count as having left this phase is 0.17 J/m² lower in r²SCAN+rVV10. Its faces have over 11 μC/cm² of uncancelled charge. Any faces with which it leaves its phase are passed over, so its faces needn't be those that it has at other thicknesses.", "r²SCAN+rVV10": 2.49, "r²SCAN": 2.5, "PBEsol": 2.27, "LDA": 2.28}], "agreement": {"margin": 0.05, "all methods": {"on_each_member's_sign": {"agree": 2, "disagree": 0}, "on_each_pair's_order": {"agree": 1, "disagree": 0}}, "r²SCAN against r²SCAN+rVV10": {"on_each_member's_sign": {"agree": 2, "disagree": 0}, "on_each_pair's_order": {"agree": 1, "disagree": 0}, "mean_difference": 0.0, "mean_absolute_difference_as_percent_of_the_mean_size": 0.5, "mean_absolute_difference_in_changes_between_members_as_percent_of_their_mean_size": 1.9}, "PBEsol against r²SCAN+rVV10": {"on_each_member's_sign": {"agree": 2, "disagree": 0}, "on_each_pair's_order": {"agree": 1, "disagree": 0}, "mean_difference": -0.23, "mean_absolute_difference_as_percent_of_the_mean_size": 11.7, "mean_absolute_difference_in_changes_between_members_as_percent_of_their_mean_size": 1.9}, "LDA against r²SCAN+rVV10": {"on_each_member's_sign": {"agree": 2, "disagree": 0}, "on_each_pair's_order": {"agree": 1, "disagree": 0}, "mean_difference": -0.215, "mean_absolute_difference_as_percent_of_the_mean_size": 10.9, "mean_absolute_difference_in_changes_between_members_as_percent_of_their_mean_size": 1.0}}}, {"quantity": "the polar shift in the film's middle, as a percentage of the crystal's", "methods_and_checks": ["Single points, in VASP unless another code is named, on r²SCAN+rVV10 structures that the learned potential PET-MAD searched, at 0 K with static nuclei. One-shot HSE06 is HSE06's energy and levels on r²SCAN+rVV10's orbitals, without self-consistency. It hasn't been checked against measurements. A search with twice the effort, from another seed, found a lower form, by over 0.02 J/m², in 0 of 40 bare films that keep their phase. The largest gain was 0.00 J/m², or 0% of their mean surface energy. The records give the forms so found, but a film with no such start may have missed as much."], "members": [{"member": "polar orthorhombic (Pca2₁), (011)", "note": "A film that we count as having left this phase is 0.79 J/m² lower in r²SCAN+rVV10. Its faces have over 11 μC/cm² of uncancelled charge. Any faces with which it leaves its phase are passed over, so its faces needn't be those that it has at other thicknesses.", "r²SCAN+rVV10": 69.0}, {"member": "polar orthorhombic (Pca2₁), (101)", "note": "A film that we count as having left this phase is 0.17 J/m² lower in r²SCAN+rVV10. Its faces have over 11 μC/cm² of uncancelled charge. Any faces with which it leaves its phase are passed over, so its faces needn't be those that it has at other thicknesses.", "r²SCAN+rVV10": 60.0}, {"member": "polar orthorhombic (Pca2₁), (110)", "note": "A film that we count as having left this phase is 0.04 J/m² lower in r²SCAN+rVV10. It lies on another cut of the crystal than the one that breaks the fewest bonds, on which it ended higher or left its phase. Like films may lie on either cut, and a difference between them can be mainly due to that.", "r²SCAN+rVV10": 102.0}]}]}